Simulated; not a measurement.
{"material": "amorphous As₁₁Se₈₉", "family": "infrared chalcogenide glasses", "design": {"base": "Se", "second": "As", "second_percent": 11, "third": null, "third_percent": 0, "fourth": null, "fourth_percent": 0}, "nominal_atomic_percent": {"As": 11.0, "Se": 89.0}, "method": "One cell of this glass, which learned potentials quenched from the melt and DFT then relaxed. One cell's values scatter about the glass's. The melts were cooled under a load, which was chosen to bring six trial glasses near their measured densities. So fast a quench leaves more disorder than a real glass has, and the composition may really crystallise or unmix. VASP then calculated the cells in r²SCAN+rVV10 at one k-point, without spin. A cell counts as relaxed if no force is over 0.15 eV/Å. A learned potential proposes how the ions follow a strain or a field, and directions in which it slides are pinned. That can leave one cell's modulus a fifth too high. The moduli are Voigt's averages, an upper bound. Neighbours are counted within 0.4 Å of the sum of their covalent radii but not across four-membered rings, and their means are over the atoms. The mean bond length averages each kind of bond's median. The formation energy is from the elements' crystals and molecules, whose runs had their own cutoff and k-meshes, with no correction. The electrons' responses are plain r²SCAN's. The spectrum is of independent electrons on a finer mesh, with the empty bands raised by HSE06's shift. Tauc's line is fitted where α is 100,000 to 400,000 per cm. The index is at 1550 nm, from that spectrum alone. The index leaves out the defects' absorption, below the Tauc gap or under 0.25 eV in r²SCAN. A nearly gapless cell's index can be a fifth from the others'.", "check_against_measurements": {"summary": "Against measurements on chalcogenide films and glasses, this method's mean error, and its root-mean-square error in a change, were: density 3% low and 4% (32 cases, and 1 with no value); Young's modulus 14% low and 20% (32 cases); index 7% high and 11% (18 cases); dielectric constant κ 4% high and 24% (8 cases, and 2 with no value); Tauc gap 22% low and 29% (27 cases). Over amorphous materials of all sorts, they were 1% high and 2% for 50 bond lengths, and 1% high and 13% for 53 coordination numbers. Between like materials the Tauc gap did no better than predicting no change. There were too few cases to judge dielectric constant κ. No formation energy or thermal conductivity was compared.", "properties": {"density": {"bar": "met", "least_change_taken_as_resolved": "10%"}, "Young's modulus": {"bar": "missed, with an error in a change of 20%, against a bar of 13% and 44% for predicting no change", "least_change_taken_as_resolved": "22%"}, "refractive index": {"bar": "missed, with an error in a change of 11%, against a bar of 3.5% and 22% for predicting no change", "least_change_taken_as_resolved": "13%"}, "mean bond length": {"bar": "missed, with an error in a change of 2.7% among films, against a bar of 2% and 22% for predicting no change", "least_change_taken_as_resolved": "4%"}, "mean coordination number": {"bar": "missed, with an error in a change of 13% (15% among films), against a bar of 10% and 69% for predicting no change", "least_change_taken_as_resolved": "17%"}}, "failed": {"Tauc gap, between like materials": "an error in a change of 29%, against a bar of 9% and 24% for predicting no change"}}, "atoms_in_the_cell": {"As": 12, "Se": 91}, "density_g_per_cm3": 4.172, "mean_coordination": 2.117, "mean_bond_length_angstrom": 2.377, "formation_energy_ev_per_atom": 0.048, "failures": ["It gave no elastic constants. They came out unstable, which this method's noise can cause."], "structure_from_the_learned_potential": {"cubic_cell_side_angstrom": 14.643, "positions_angstrom": {"As": [[5.379, 8.54, 9.939], [5.525, 1.16, 1.367], [10.748, 12.207, 12.111], [5.671, 9.675, 13.355], [1.478, 1.853, 9.457], [8.138, 3.412, 6.233], [10.772, 10.565, 5.606], [6.792, 6.838, 7.314], [8.453, 13.392, 9.638], [4.762, 2.723, 11.848], [4.006, 8.943, 6.91], [5.369, 12.674, 11.966]], "Se": [[9.295, 10.022, 14.448], [7.044, 7.687, 13.312], [2.874, 13.547, 2.325], [4.911, 12.329, 2.694], [0.579, 6.315, 8.826], [3.457, 3.124, 8.75], [10.122, 2.177, 0.285], [4.159, 13.565, 10.084], [11.911, 8.47, 11.346], [14.338, 10.06, 7.449], [14.088, 11.513, 9.226], [12.974, 5.707, 9.15], [6.88, 2.781, 0.119], [10.4, 2.499, 4.155], [11.399, 11.028, 3.329], [1.403, 11.032, 6.081], [5.232, 4.11, 13.747], [3.588, 5.787, 3.2], [13.957, 6.459, 2.362], [8.583, 2.188, 9.409], [2.083, 13.189, 11.126], [13.929, 3.576, 4.061], [12.918, 13.299, 12.401], [0.901, 13.267, 5.726], [9.718, 14.297, 11.494], [2.582, 13.142, 0.044], [0.944, 11.44, 14.436], [6.794, 0.623, 9.57], [6.357, 0.052, 12.799], [8.768, 4.169, 4.028], [4.469, 8.655, 0.538], [10.064, 1.192, 7.913], [5.292, 10.366, 8.375], [6.651, 0.968, 3.495], [0.083, 3.797, 0.072], [6.866, 5.827, 1.518], [9.036, 6.867, 6.414], [0.98, 3.035, 11.469], [8.098, 11.959, 3.282], [14.454, 2.813, 8.025], [11.705, 7.728, 9.088], [2.588, 1.72, 12.526], [6.574, 13.883, 0.367], [11.878, 0.446, 9.333], [13.618, 1.858, 13.999], [9.584, 9.885, 8.415], [10.901, 8.677, 2.863], [1.569, 7.226, 14.162], [7.678, 7.802, 2.389], [8.387, 4.471, 11.873], [7.233, 11.644, 10.807], [12.157, 1.303, 1.115], [4.608, 11.684, 4.918], [8.52, 8.06, 11.523], [2.352, 14.415, 7.282], [4.179, 0.435, 5.975], [13.549, 12.548, 14.579], [2.195, 3.02, 0.896], [10.89, 11.729, 8.797], [8.352, 10.968, 5.393], [5.758, 4.87, 3.335], [5.676, 13.313, 6.244], [12.091, 3.561, 5.435], [11.462, 12.684, 6.517], [2.404, 3.76, 3.113], [0.254, 6.549, 12.326], [13.521, 0.677, 7.692], [3.742, 7.298, 8.677], [10.658, 3.899, 11.734], [11.57, 5.23, 13.398], [8.601, 14.271, 3.335], [3.932, 4.532, 10.55], [5.711, 7.951, 5.521], [0.173, 0.374, 2.456], [13.758, 13.021, 3.202], [9.691, 4.854, 7.399], [7.934, 6.144, 10.303], [14.211, 8.689, 11.563], [10.33, 4.442, 0.649], [1.117, 7.686, 5.334], [9.96, 12.269, 14.395], [6.141, 4.544, 6.845], [3.908, 9.198, 11.784], [1.211, 5.744, 6.631], [11.718, 13.825, 3.989], [11.137, 8.772, 0.544], [0.166, 8.25, 1.008], [0.485, 1.555, 4.461], [13.648, 7.748, 4.264], [5.781, 9.308, 2.33], [1.468, 11.047, 10.43]]}}, "structure_relaxed_by_dft": {"cubic_cell_side_angstrom": 14.764, "positions_angstrom": {"As": [[5.388, 8.737, 10.108], [5.962, 1.235, 1.176], [10.932, 12.06, 12.717], [5.564, 9.465, 13.598], [1.476, 1.892, 9.543], [8.252, 3.766, 6.604], [10.695, 10.523, 5.658], [6.728, 7.163, 7.324], [8.579, 12.929, 10.325], [4.65, 2.896, 12.06], [3.721, 8.939, 7.138], [5.23, 12.781, 12.327]], "Se": [[8.996, 10.118, 0.221], [7.041, 7.564, 13.305], [3.005, 13.819, 2.304], [5.123, 12.703, 2.538], [0.791, 6.344, 8.524], [3.496, 3.19, 8.923], [10.15, 2.432, 0.24], [4.225, 13.663, 10.339], [11.964, 8.18, 10.6], [0.069, 10.311, 7.322], [14.379, 11.788, 9.024], [13.272, 5.809, 8.207], [7.008, 3.107, 14.726], [10.319, 2.449, 4.401], [11.685, 10.576, 3.453], [1.859, 11.339, 6.048], [5.036, 4.187, 14.052], [3.627, 5.702, 3.263], [14.113, 6.13, 2.275], [8.436, 1.784, 9.822], [2.048, 13.365, 11.24], [13.976, 3.517, 4.18], [12.94, 13.408, 12.994], [1.254, 13.6, 5.995], [9.851, 14.115, 11.935], [2.551, 13.37, 0.064], [1.061, 11.528, 14.716], [7.312, 14.591, 9.101], [6.274, 0.105, 12.848], [8.808, 4.235, 4.275], [4.327, 8.262, 0.519], [10.302, 1.903, 8.456], [4.898, 10.507, 8.548], [7.07, 1.117, 3.337], [0.034, 3.771, 0.046], [6.97, 5.89, 1.713], [8.83, 7.197, 6.114], [0.852, 3.016, 11.564], [8.282, 11.992, 3.085], [14.668, 2.814, 7.955], [12.255, 7.916, 8.258], [2.493, 1.734, 12.618], [7.344, 14.325, 0.141], [12.073, 0.678, 9.611], [13.649, 1.762, 14.38], [9.029, 9.809, 8.26], [10.89, 8.389, 2.927], [1.18, 7.456, 14.008], [7.417, 7.96, 2.632], [8.866, 4.873, 11.27], [7.101, 11.432, 11.45], [12.059, 1.599, 1.337], [4.856, 11.838, 4.685], [8.896, 8.381, 12.12], [2.817, 14.663, 7.441], [4.581, 0.486, 6.002], [13.756, 12.543, 0.29], [2.095, 3.012, 0.956], [10.206, 11.489, 9.258], [8.336, 11.009, 5.231], [5.817, 4.798, 3.467], [5.989, 13.381, 6.066], [12.104, 3.557, 5.524], [11.506, 12.775, 6.268], [2.367, 3.729, 3.202], [0.26, 6.671, 12.012], [13.501, 0.756, 7.806], [3.951, 7.23, 8.83], [11.072, 4.178, 11.523], [11.878, 5.331, 13.413], [8.821, 14.318, 3.115], [3.742, 4.643, 10.736], [5.412, 8.138, 5.582], [0.055, 0.291, 2.718], [14.029, 13.037, 3.6], [9.718, 5.514, 7.475], [8.852, 7.0, 10.19], [14.067, 8.779, 11.358], [10.309, 4.768, 0.331], [1.218, 7.836, 5.113], [10.178, 12.146, 0.236], [6.178, 4.777, 7.108], [3.829, 9.131, 11.949], [1.807, 5.969, 6.427], [11.838, 13.796, 4.215], [10.709, 8.557, 0.599], [14.103, 7.861, 0.641], [0.459, 1.553, 4.682], [13.867, 7.401, 4.222], [5.302, 9.13, 2.405], [1.242, 11.248, 10.683]]}}, "run_times": ["melt and quench on a learned NEP in LAMMPS, and an anneal on PET-MAD-S 1.6, 6 runs (97 to 104 atoms): 921 to 1,089 s each on 4 vCPUs (AMD EPYC).", "r²SCAN+rVV10 relaxation in VASP, 6 runs (97 to 104 atoms): 697 to 2,549 s each on 16 vCPUs (AMD EPYC).", "r²SCAN response to a field in VASP, with no result, 2 runs: 76 to 107 s each on 16 vCPUs (AMD EPYC, Intel Xeon).", "r²SCAN+rVV10 elastic constants in VASP, 3 runs (97 to 104 atoms): 1,055 to 1,235 s each on 16 vCPUs (AMD EPYC, Intel Xeon).", "HSE06 levels in VASP, 4 runs (97 to 104 atoms): 191 to 1,190 s each on 16 vCPUs (AMD EPYC, Intel Xeon).", "r²SCAN optical spectrum in VASP, 4 runs (97 to 104 atoms): 484 to 538 s each on 16 vCPUs (AMD EPYC, Intel Xeon).", "r²SCAN response to a field in VASP, 2 runs (98 to 103 atoms): 2,765 to 3,218 s each on 16 vCPUs (AMD EPYC, Intel Xeon).", "r²SCAN+rVV10 force constants in VASP, with no result: 251 s on 16 vCPUs (AMD EPYC).", "r²SCAN+rVV10 elastic constants in VASP, with no result, 3 runs: 222 to 980 s each on 16 vCPUs (AMD EPYC, Intel Xeon).", "r²SCAN+rVV10 force constants in VASP (103 atoms): 735 s on 16 vCPUs (AMD EPYC)."]}